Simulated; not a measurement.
{"formula": "Mg2FePtO6", "space_group": "R3", "property": "plasma frequency and Fermi velocity", "method": {"name": "r²SCAN+U (U = 2.5 eV on Fe)", "program": "The DFT code and BoltzTraP2 26.3.1", "known_error": "In our tests on 28 metals, its plasma frequencies missed the measured ones by 13% in the median and were mostly too high, most of all in the magnets Fe and FeSn, at 1.7 and 2.6 times the measured."}, "notes": ["BoltzTraP2 interpolated the bands from 980 irreducible k-points. The sums over the Fermi surface are at 300 K, without spin–orbit coupling. The plasma frequency is Drude's, unscreened. All electrons are taken to have one mean free path λ, which isn't calculated. Correlations that make electrons heavier are left out.", "These figures depend on the U, and this method can leave a real Mott insulator metallic.", "These are the figures of the magnetic order that is given, and can change much with that order.", "The remaining notes are on the crystal's structure and ground state.", "r²SCAN+U can choose the wrong magnetic order, or give one to a crystal that really has none."], "caution": "The crystal's structure or ground state is in some doubt; see the notes after the results.", "values": {"plasma_frequency_eV": 1.27, "rms_fermi_velocity_1e5_m_per_s": 1.29, "resistivity_times_mean_free_path_1e-16_ohm_m2": 42.6, "lowest_plasma_frequency_eV": 1.09, "highest_plasma_frequency_eV": 1.56, "resistivity_times_mean_free_path_along_best_axis_1e-16_ohm_m2": 29.8, "resistivity_times_mean_free_path_along_worst_axis_1e-16_ohm_m2": 54.2, "spin_polarisation_of_current_percent": 100}, "structure": {"cell": {"a": 5.125, "c": 13.794}, "sites": [["Mg", "3a", 0, 0, 0], ["Mg", "3a", 0, 0, 0.2838], ["Fe", "3a", 0, 0, 0.488], ["Pt", "3a", 0, 0, 0.7968], ["O", "9b", 0.0207, 0.6503, 0.0579], ["O", "9b", 0.0319, 0.3575, 0.5527]], "relaxed_in": "r²SCAN+U (U = 2.5 eV on Fe)", "starting_structure": "a calculated one, made by putting other elements into a structure from the Materials Project or the Crystallography Open Database and relaxing it with the learned potential PET-OMat"}, "ground_state": {"method": "r²SCAN+U", "program": "dft", "energy_above_hull_meV_per_atom": 59, "magnetic_order": "ferromagnetic"}, "notes_on_the_results": {"notes": ["The plasma frequency is 1.09 eV in the ab plane and 1.56 along c, with a root mean square of 1.27.", "The resistivity times λ is 54.2 × 10⁻¹⁶ Ω m² in the ab plane and 29.8 along c, with a harmonic mean of 42.6.", "The mean plasma frequency is 1.27 eV for the majority spin and 0.01 eV for the minority spin, which add in squares. In these sums the two spins have 0.39 and 0.00 states per eV and atom. With one relaxation time, the current's spin polarisation is 100%, in favour of the majority spin.", "The remaining notes are on the crystal's structure and ground state.", "The Fe ions lie on a symmetry axis and, by a rough count from the net moment, may have their d level partly filled. Uniform strains that split it led to no clearly lower state, but no run started from a Jahn–Teller distortion that alternates from ion to ion. So r²SCAN+U could have missed a gap that needs such a distortion, or an order of the orbitals or charges.", "The crystal comes out as a metal with its U, which suits insulators: a U favours moments, and an order of charges or orbitals that would open a gap can be missed."]}, "run_times": {"this_property": ["r²SCAN+U single point with band energies, 6 runs (10 atoms, 1,024 k-points, spin-polarised): from 31 s (bands at 371 k-points) to 41 s (bands at 490 k-points) on 16 vCPUs (AMD EPYC), summing to 3.5 min.", "BoltzTraP2, band interpolation and Boltzmann transport, 3 runs (10 atoms, 5 bands): from 4 s (125 irreducible k-points) to 7 s (980 irreducible k-points) on 4 vCPUs (AMD EPYC), summing to 16 s.", "Together these used 57 vCPU-minutes."]}}